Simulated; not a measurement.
{"formula": "ZnInGaO4", "space_group": "R3m", "property": "a dopant's or impurity's charge states, levels and formation energy", "of": {"defect": "Ge on Ga's site"}, "series": ["Guests on Ga's site in ZnInGaO4 (R3m)", "Ge on Ga's site in different crystals"], "results": {"r²SCAN": {"method": {"name": "r²SCAN supercell at one k-point, searched from several starting structures in PBEsol, corrected for its size, and set against HSE06's band edges, with the energies of the states that are stable or nearly so from a larger supercell of 175 atoms", "program": "VASP 6.6.1 for the supercells and the alignment of the band edges, and our DFT code for the host's permittivities, gap in HSE06 and competing phases, with our own scripts for the search, the relaxations and the size correction", "known_error": "As it's run here, 16 levels of single donors were 0.12 eV from measured ones on average, or 39% of their mean depth. It gave no value for 4 more, which may be the harder ones. The tests of the method as it's run here weren't blind: the calculation, and our rules for which values count, were refined after results on those cases had been seen, though nothing was fitted to them. With earlier builds and no larger supercell, a blind test missed our pass mark on 20 donors, whose depths were 0.15 eV from measured ones on average (75% of the mean depth). Formation energies were checked only for 8 interstitial 3d metals in Si, and were 0.43 eV (16%) from measured ones on average, and mostly too low.", "formation_energies": "They are VASP's, all lowered by 0.03 eV, which is our DFT code's difference from it on single points at a charge of +1, each with its own elements. That is because VASP's PAW files here are lighter."}, "values": {"host_band_gap_in_HSE06_eV": 3.03, "stable_charges": [1, 0], "further_charges_may_be_stable": true, "transition_levels": [{"charges": "+1/0", "rests_on": "a hydrogen-like model with r²SCAN's band mass", "above_valence_band_eV": 3.0, "below_conduction_band_eV": 0.03, "kind": "shallow donor"}], "formation_energy_with_fermi_level_at_valence_band_top_eV": {"+1": -2.52, "0": 0.47}, "formation_energy_with_fermi_level_in_mid_gap_eV": -1.01, "growth_for_these_energies": {"favours_the_defect": "most", "chemical_potentials_from_elements_at_0_K_eV": {"Ge": 0.0, "Ga": -1.11}, "in_equilibrium_with": ["the phases into which the crystal would decompose, in its place", "elemental Ge", "solid ZnO from the Materials Project", "solid Zn₂GeO₄ from Alexandria", "solid ZnGa₂O₄ from the Materials Project"]}}, "bader_charges": {"method": "Bader's partition of r²SCAN's density in our DFT code, on VASP's structures and spins, in units of e. They are usually much smaller than formal charges.", "by_the_cell's_charge": {"+1": {"guest": 2.49, "atom_that_it_replaces": 1.99, "nearest_neighbours": [{"element": "O", "count": 5, "mean_charge": -1.32, "in_the_perfect_crystal": -1.33}]}}}, "second_code": {"method": "Our DFT code repeated the stable states in r²SCAN as single points on VASP's structures and spins, with its own PAW files and its own energies of the elements. It then searched each for a lower electronic state, with the spin free and the atoms held. The structures, the band edges, any change in a larger supercell and any hydrogen-like estimate are taken from the first calculation, so those aren't checked.", "formation_energy_from_the_elements_in_mid_gap": {"VASP_eV": 0.13, "dft_eV": 0.1, "difference_as_percent": -19.4}, "search_by_charge": {"+1": "It found no state more than 0.05 eV lower."}}}, "HSE06": {"method": {"name": "HSE06 supercell at one k-point, with the atoms relaxed from where r²SCAN left them after a search in PBEsol, and corrected for its size, with r²SCAN's changes of energy in a larger supercell of 175 atoms", "program": "Our DFT code, after the semilocal runs in VASP 6.6.1, with our own scripts for the search, the relaxations and the size correction", "known_error": "As it's run here, 19 levels of single donors were 0.10 eV from measured ones on average, or 32% of their mean depth. It gave no value for 1 more, which may be the harder ones. The tests of the method as it's run here weren't blind: the calculation, and our rules for which values count, were refined after results on those cases had been seen, though nothing was fitted to them. With an earlier build of VASP, no larger supercell and the atoms held, a blind test missed our pass mark on 20 donors, whose depths were 0.13 eV from measured ones on average (59% of the mean depth)."}, "values": {"host_band_gap_eV": 3.06, "stable_charges": [1, 0], "further_charges_may_be_stable": true, "transition_levels": [{"charges": "+1/0", "rests_on": "a hydrogen-like model with r²SCAN's band mass", "above_valence_band_eV": 3.03, "below_conduction_band_eV": 0.03, "kind": "shallow donor"}]}}, "DD-RSH-CAM": {"method": {"name": "DD-RSH-CAM supercell at one k-point, with the atoms relaxed from where r²SCAN left them after a search in PBEsol, and corrected for its size, with r²SCAN's changes of energy in a larger supercell of 175 atoms", "program": "Our DFT code, after the semilocal runs in VASP 6.6.1, with our own scripts for the search, the relaxations and the size correction", "known_error": "As it's run here, 20 levels of single donors were 0.15 eV from measured ones on average, or 50% of their mean depth, and mostly too deep. The tests of the method as it's run here weren't blind: the calculation, and our rules for which values count, were refined after results on those cases had been seen, though nothing was fitted to them. With an earlier build of VASP, no larger supercell and the atoms held, a blind test missed our pass mark on 17 donors, whose depths were 0.19 eV from measured ones on average (79% of the mean depth)."}, "values": {"host_band_gap_eV": 4.49, "stable_charges": [1, 0], "further_charges_may_be_stable": true, "transition_levels": [{"charges": "+1/0", "rests_on": "a hydrogen-like model with r²SCAN's band mass", "above_valence_band_eV": 4.46, "below_conduction_band_eV": 0.03, "kind": "shallow donor"}]}}}, "agreement": "The functionals r²SCAN, HSE06 and DD-RSH-CAM agree that this defect can turn positive (a donor level), and that it is stable at a charge of +1 and 0. A level counts here however deep it is, and needn't dope the crystal. Further charges may be stable in each. The one level that can be compared is (+1/0): r²SCAN, HSE06 and DD-RSH-CAM make it shallow by the same hydrogen-like model, and differ by under 1% of the gap. These results aren't independent: the hybrids start from r²SCAN's structures and spins, or from each other's, and try no other charge, and r²SCAN takes HSE06's band edges.", "formation_energy_from_the_elements_in_mid_gap": {"about": "The guest comes from its element at 0 K, and any atom that it replaces returns to its own, so no compound limits their chemical potentials. The Fermi level is in the middle of HSE06's gap, and each method has its own lowest charge there. The elements have r²SCAN's structures and magnetic orders in each method, but for weak moments and moves worth under 0.05 eV, and any change that r²SCAN found in a larger supercell is added in each. Unless it's noted otherwise, the r²SCAN and rev-vdW-DF2 values are VASP's, shifted by our DFT code's difference from it on single points in r²SCAN. The HSE06 value comes from the same code and supercells as its levels, with no dispersion forces. The rev-vdW-DF2 value comes from single points in VASP on r²SCAN's structures and spins, at each charge within 0.5 eV of the lowest in r²SCAN. HSE06's and rev-vdW-DF2's formation energies haven't been checked against measurements.", "r²SCAN": {"program": "VASP, shifted towards our DFT code", "charge": 1, "energy_eV": 0.1}, "HSE06": {"program": "our DFT code", "charge": 1, "energy_eV": -0.02, "by_charge_with_fermi_level_at_valence_band_top_eV": {"+1": -1.55}}, "rev-vdW-DF2": {"program": "VASP, shifted towards our DFT code", "charge": 1, "energy_eV": 0.06}, "agreement": {"on_the_sign": "too near zero to tell", "spread_eV": 0.12}}, "explaining_quantities": {"about": "These are for the first supercell, and the charges that came out stable, except those whose energy is only an estimate. Each functional relaxes from the last one's structure, and stops once it's predicted to gain under 8 meV more (16 in r²SCAN, after its first step), so distances may be a few hundredths of an Å off its own minimum, or still the last one's. One k-point can split bonds that should be equal, by as much as 6% for a soft centre in a narrow gap, and so a splitting of that size doesn't show a real distortion. A guest's move off its site may be false too. Orbitals are Kohn–Sham ones at the supercell's one k-point, which misses the band edges, and count from that functional's own valence-band top with no correction for the cell's charge, so they aren't transition levels. The nearest atoms needn't all be bonded.", "host_band_edges_on_r²SCAN's_structure_with_the_mean_potentials_aligned": {"r²SCAN": {"valence_band_top_eV": 0.0, "conduction_band_bottom_eV": 1.76}, "HSE06": {"valence_band_top_eV": -0.96, "conduction_band_bottom_eV": 2.07}}, "host_static_permittivity_in_r²SCAN_principal_values": [9.4, 9.4, 13.0], "r²SCAN": {"moments_and_shares": "within VASP's atomic spheres", "nearest_atoms_of_the_replaced_atom_Å": {"O": [1.91, 1.91, 1.91, 1.95, 1.97]}, "by_charge": {"+1": {"no_atom_moved_in_this_functional": true, "nearest_atoms_Å": {"O": [1.84, 1.84, 1.84, 1.89, 1.9]}, "guest_off_its_site_Å": 0.01, "largest_move_of_a_host_atom_Å": 0.08, "the_cell's_moment_μB": 0, "highest_filled_orbital": {"eV": -0.24, "percent_on_the_guest": 0}, "lowest_empty_orbital": {"eV": 2.55, "percent_on_the_guest": 4}}}}, "HSE06": {"moments_and_shares": "Hirshfeld's and Voronoi's, in our DFT code", "nearest_atoms_of_the_replaced_atom_Å": {"O": [1.91, 1.91, 1.91, 1.95, 1.97]}, "by_charge": {"+1": {"nearest_atoms_Å": {"O": [1.83, 1.83, 1.83, 1.88, 1.89]}, "guest_off_its_site_Å": 0.0, "largest_move_of_a_host_atom_Å": 0.09, "the_cell's_moment_μB": 0, "highest_filled_orbital": {"eV": -0.22, "percent_on_the_guest": 0}, "lowest_empty_orbital": {"eV": 3.89, "percent_on_the_guest": 3}}}}, "DD-RSH-CAM": {"moments_and_shares": "Hirshfeld's and Voronoi's, in our DFT code", "nearest_atoms_of_the_replaced_atom_Å": {"O": [1.91, 1.91, 1.91, 1.95, 1.96]}, "by_charge": {"+1": {"nearest_atoms_Å": {"O": [1.82, 1.82, 1.82, 1.86, 1.88]}, "guest_off_its_site_Å": 0.0, "largest_move_of_a_host_atom_Å": 0.09, "the_cell's_moment_μB": 0, "highest_filled_orbital": {"eV": -0.15, "percent_on_the_guest": 0}, "lowest_empty_orbital": {"eV": 5.38, "percent_on_the_guest": 2}}}}}, "structure": {"host": {"relaxed_in": "r²SCAN", "relaxed_by": "our DFT code", "cell": {"a": 3.311, "c": 25.765}, "sites": [["Zn", "3a", 0, 0, 0], ["In", "3a", 0, 0, 0.2157], ["Ga", "3a", 0, 0, 0.4317], ["O", "3a", 0, 0, 0.0977], ["O", "3a", 0, 0, 0.3553], ["O", "3a", 0, 0, 0.5074], ["O", "3a", 0, 0, 0.9235]], "starting_structure": "a calculated one from the Materials Project"}, "defect_in_r²SCAN": {"supercell_vectors_Å": [[-4.966, -8.601, 0.0], [4.966, -8.601, 0.0], [-1.655, -4.779, 8.588]], "the_16_nearest_atoms_from_the_guest_by_charge_Å": {"+1": [["O", -1.59, 0.92, -0.02], ["O", 1.59, 0.92, -0.01], ["O", 0.0, -1.84, -0.01], ["O", 0.0, 0.0, 1.89], ["O", 0.0, 0.0, -1.9], ["Zn", 1.67, 0.95, -2.56], ["Zn", 0.0, -1.93, -2.56], ["Zn", -1.67, 0.96, -2.57], ["Ga", -1.65, 2.88, -0.01], ["Ga", -3.32, -0.01, -0.01], ["Ga", -1.67, -2.87, -0.01], ["Ga", 1.65, 2.88, -0.01], ["Ga", 1.67, -2.87, 0.0], ["Ga", 3.32, -0.01, 0.0], ["In", 0.0, -1.92, 3.03], ["In", 1.66, 0.96, 3.03]]}}}, "notes": {"on all the methods": ["Charges from +1 to −1 were calculated, in a supercell of 63 atoms whose images lie 9.9 Å apart. There, at one mean-value k-point, away from Γ, VASP relaxed 16 defect structures with PBEsol, and then, with r²SCAN, the best at each charge that the defect held. A relaxation stops, often at its first step in the second functional, once it is predicted to gain under 4 meV more in the first or 8 meV in the second (16 after its first step), and that gain is counted. One that runs out of steps may have up to 50 meV left. The size correction (after Kumagai and Oba) uses a static permittivity of 9.4 to 13.0 by axis. Of the structures in PBEsol, 4 began from random distortions, at a charge of +1. Where PBEsol left other forms near the best there, the lowest few were relaxed in r²SCAN too. That stage found no clearly lower state that is counted.", "At a charge of −1 the extra electrons spread widely from each of the search's usual starting structures that settled in PBEsol, whose conduction band lies too low. So four distorted starting structures were relaxed again at a k-point where that band lies 1.12 eV higher. The lowest structure that kept those electrons localised was relaxed in r²SCAN at the usual k-point, but gave no such state there. A DX centre isn't ruled out.", "Only the nearest neighbours are listed, so longer bonds may be left out.", "Every value leaves out spin–orbit coupling, which in r²SCAN narrows the host's gap by 0.02 eV (1%).", "The host was relaxed with its symmetry kept. On a coarser k-mesh that both codes took, VASP's gap with the supercell's PAW files differs from our DFT code's in HSE06 by −0.051 eV (−1.7%), and in DD-RSH-CAM by −0.065 eV (−1.5%). The conduction-band bottom is set by our DFT code's gap, so depths below it from VASP's cells would change by as much against VASP's own.", "DD-RSH-CAM's share of exact exchange comes from the electronic permittivity in r²SCAN, and wasn't made self-consistent. Fitted to the screening in the random-phase approximation on r²SCAN's bands, its inverse range is 1.45 Å⁻¹.", "The search can still miss a lower structure. In 91 settled defects of a random sample, twelve further random starting structures at each charge that they held lowered the least energy at some Fermi level by over 0.1 eV in 11, in r²SCAN's first supercell. The median of those falls was 0.4 eV (17% of the gap), and the largest 1.9 eV. Counting unstable charges too, 27 of 424 states fell by over 0.1 eV. This record's values include no such further random structures.", "To scale any error here, 0.1 eV is 3.3% of this crystal's gap in HSE06. The tests and other runs of ours that the methods' notes cite mostly used earlier builds of the programs."], "on r²SCAN": ["Aligned by the mean electrostatic potential, HSE06's valence-band top lies 0.96 eV below r²SCAN's, and its conduction-band bottom 0.32 eV above r²SCAN's, whose gap is 1.76 eV with the supercell's settings. Unless it is said below, a deep level stays put while those edges move, so its depth changes by that edge's shift.", "With r²SCAN, VASP also relaxed the states that are stable or nearly so in a larger supercell, of 175 atoms whose images lie 12.8 Å apart, and corrected them likewise. That changed their energies by +0.01 eV at +1. The results include those changes, while the structures are the first cell's. Any other charge takes the change of the nearest one that was repeated. Counting from the valence-band top, the first cell alone gave (+1/0) shallow, about 0.029 eV from the conduction-band bottom by a hydrogen-like model.", "The level (+1/0) is shallow: no deeper state of its electron was found by a search that began in PBEsol, and a hydrogen-like model with a calculated band mass of 0.23 free-electron masses binds it by roughly 0.029 eV.", "At a charge of +1, it has 5 O at 1.84 to 1.90 Å, where Ga had 5 O at 1.91 to 1.97 Å.", "These energies put the crystal 22 meV per atom above its competing phases of other formulas, which is within the functional's error, so it is taken as level with them, which narrows the chemical potentials' range or fixes them.", "O₂ is taken as no richer than at 1000 K and 1 bar, and all else is at 0 K. With the Fermi level less than 2.52 eV above the valence-band top its energy is below zero, so it would form until it had pushed the Fermi level back.", "HSE06 often makes so wide a gap too narrow, by a few tenths of an eV or, in the widest, by over 2 eV, so levels may lie further from one edge or both than is given, and one just inside the true gap may be missed. The edges' error also passes into the formation energies of charged states, and of those with a shallow or localised carrier.", "The chemical potentials rest on energies at 0 K in r²SCAN, by our DFT code, of the elements, the host and any competing phases, each relaxed within its symmetry and searched for lower magnetic states in small cells. Those phases were picked from lists of known and predicted crystals by earlier calculations and learned potentials' estimates, so one may have been missed. Unmeasured cells that seem to be only the host with a little of the guest weren't counted."], "on HSE06": ["Our DFT code then relaxed the perfect cell and two of the defect's structures in HSE06, on the same lattice. The perfect cell's atoms moved by up to 0.01 Å, which gained 0.02 eV, and the defect's structures were given the same moves beforehand. The valence-band top and the gap of 3.06 eV are HSE06's by our DFT code for the crystal's own cell, whose atoms were relaxed likewise, but on a k-mesh and with its symmetry kept. That widened the gap by 0.03 eV.", "At each structure's end our DFT code searched for a lower electronic state, with the net spin free. The atoms were held in that search, so it can miss a state that is lower only once they have moved. For the states that count it found none more than 0.03 eV lower.", "With r²SCAN, VASP also relaxed the states that are stable or nearly so in a larger supercell, of 175 atoms whose images lie 12.8 Å apart, and corrected them likewise. That changed their energies by +0.01 eV at +1. HSE06 wasn't run in that cell, and its energies at those charges are given the same changes. Any other charge takes the change of the nearest one that was repeated.", "As the Fermi level rises through the gap, the defect's charge goes from +1 to 0. (+1/0) is shallow: no deeper state of its electron was found, and a hydrogen-like model with a calculated band mass of 0.23 free-electron masses binds it by roughly 0.029 eV. No negative state was found to be stable in the gap.", "Counting from the valence-band top, the study from r²SCAN's energies, in HSE06's gap of 3.03 eV on r²SCAN's structure, has (+1/0) shallow, about 0.029 eV from the conduction-band bottom by a hydrogen-like model.", "At a charge of +1, it has 5 O at 1.83 to 1.89 Å, where Ga had 5 O at 1.91 to 1.97 Å.", "In HSE06 some of the charge is in a band at a charge of 0, so that state is left out.", "The defect's own relaxation in HSE06 gained 0.02 eV at +1.", "These further numbers aren't settled. A state at a charge of 0 isn't counted, since some of the charge is in a band. If it is counted, then by HSE06's own states, at +1 and 0, (+1/0) lies 0.52 eV inside the conduction band. The energy of so spread an electron depends on the cell. At its one k-point, the perfect crystal's lowest empty level lies 0.99 eV above the conduction-band bottom, and the electron gains up to 0.18 eV by exchange with itself.", "A shallow level's depth isn't the hybrid's own, since the model takes the mass and permittivity that the study in r²SCAN used. HSE06 often makes so wide a gap too narrow, by a few tenths of an eV or, in the widest, by over 2 eV, so levels may lie further from one edge or both than is given, and one just inside the true gap may be missed."], "on DD-RSH-CAM": ["Our DFT code then relaxed the perfect cell and two of the defect's structures in DD-RSH-CAM, on the same lattice. The perfect cell's atoms moved by up to 0.02 Å, which gained 0.06 eV, and the defect's structures were given the same moves beforehand. The valence-band top and the gap of 4.49 eV are DD-RSH-CAM's by our DFT code for the crystal's own cell, whose atoms were relaxed likewise, but on a k-mesh and with its symmetry kept. That widened the gap by 0.06 eV. DD-RSH-CAM's share of exact exchange falls from 100% at short range to 24% at long range, which is the inverse of the crystal's electronic permittivity, and is half way between at 0.3 Å.", "At each structure's end our DFT code searched for a lower electronic state, with the net spin free. The atoms were held in that search, so it can miss a state that is lower only once they have moved. For the states that count it found none more than 0.03 eV lower.", "With r²SCAN, VASP also relaxed the states that are stable or nearly so in a larger supercell, of 175 atoms whose images lie 12.8 Å apart, and corrected them likewise. That changed their energies by +0.01 eV at +1. DD-RSH-CAM wasn't run in that cell, and its energies at those charges are given the same changes. Any other charge takes the change of the nearest one that was repeated.", "As the Fermi level rises through the gap, the defect's charge goes from +1 to 0. (+1/0) is shallow: no deeper state of its electron was found, and a hydrogen-like model with a calculated band mass of 0.23 free-electron masses binds it by roughly 0.029 eV. No negative state was found to be stable in the gap.", "Counting from the valence-band top, the study from r²SCAN's energies, in HSE06's gap of 3.0 eV, has (+1/0) shallow, about 0.029 eV from the conduction-band bottom by a hydrogen-like model.", "At a charge of +1, it has 5 O at 1.82 to 1.88 Å, where Ga had 5 O at 1.91 to 1.96 Å.", "In DD-RSH-CAM some of the charge is in a band at a charge of 0, so that state is left out.", "The defect's own relaxation in DD-RSH-CAM gained 0.03 eV at +1.", "These further numbers aren't settled. A state at a charge of 0 isn't counted, since some of the charge is in a band. If it is counted, then by DD-RSH-CAM's own states, at +1 and 0, (+1/0) lies 0.24 eV inside the conduction band. The energy of so spread an electron depends on the cell. At its one k-point, the perfect crystal's lowest empty level lies 1.03 eV above the conduction-band bottom, and the electron gains up to 0.48 eV by exchange with itself.", "A shallow level's depth isn't the hybrid's own, since the model takes the mass and permittivity that the study in r²SCAN used. In our tests on oxides of Zn, Cd or main-group metals, DD-RSH-CAM's gap was usually wider than the measured one, in nine of them by 0.7 eV on average. So this gap may be too wide, and levels may lie nearer one edge or both than is given."]}, "run_times": ["HSE06 single point, with a search for lower states, in our DFT code (63 atoms): 171 s on 8 vCPUs (AMD EPYC).", "HSE06 relaxation, with a search for lower states, in our DFT code (63 atoms): 124 s on 8 vCPUs (AMD EPYC).", "HSE06 band edges of the host in our DFT code (7 atoms): 11 s on 16 vCPUs (AMD EPYC).", "HSE06 relaxation of the host's own cell in our DFT code (7 atoms): 36 s on 8 vCPUs (AMD EPYC).", "HSE06 band edges of the host in our DFT code (7 atoms): 19 s on 8 vCPUs (AMD EPYC).", "HSE06 relaxation, with a search for lower states, in our DFT code, 2 runs (63 atoms): 19 to 24 s each on one H200.", "DD-RSH-CAM single point, with a search for lower states, in our DFT code (63 atoms): 296 s on 8 vCPUs (AMD EPYC).", "DD-RSH-CAM relaxation, with a search for lower states, in our DFT code (63 atoms): 214 s on 8 vCPUs (AMD EPYC).", "DD-RSH-CAM band edges of the host in our DFT code (7 atoms): 19 s on 16 vCPUs (AMD EPYC).", "DD-RSH-CAM relaxation of the host's own cell in our DFT code (7 atoms): 60 s on 8 vCPUs (AMD EPYC).", "DD-RSH-CAM band edges of the host in our DFT code (7 atoms): 63 s on 8 vCPUs (Intel Xeon).", "DD-RSH-CAM relaxation, with a search for lower states, in our DFT code (63 atoms): 22 s on one H100.", "DD-RSH-CAM relaxation, with a search for lower states, in our DFT code (63 atoms): 29 s on one H200.", "HSE06 single point of a reference in our DFT code, 2 runs (2 to 4 atoms): 20 to 37 s each on 8 vCPUs (AMD EPYC).", "r²SCAN single point, with a search for lower states, in our DFT code, 2 runs (63 atoms): 30 to 43 s each on 8 vCPUs (AMD EPYC).", "r²SCAN single point of a reference in our DFT code, 2 runs (2 to 4 atoms): 4 s each on 8 vCPUs (AMD EPYC)."]}